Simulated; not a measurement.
{"formula": "Li3Fe2Cl8", "space_group": "C2/m", "property": "Bader charges", "method": {"name": "r²SCAN+U (U = 2.5 eV on Fe), with Bader's analysis of the density", "program": "our DFT code", "known_error": "In our tests on over 100 crystals, our DFT code's and VASP's mean charges of an element differed by 0.01 e in the median, and by about 0.3 e at most, in perchlorates, where our DFT code's match a calculation with all the electrons."}, "notes": ["A Bader charge is not an oxidation state: in a salt it's usually smaller, and in an alloy it also counts how the atoms share the space.", "Our own script averages the atoms' charges, and gives any maximum of the density on a bond between two like atoms of a non-metal or metalloid to those atoms.", "Electrons between the atoms, as in an electride, count as an atom's unless the density has a maximum there.", "The remaining notes are on the crystal's structure and ground state.", "r²SCAN+U can choose the wrong magnetic order, or give one to a crystal that really has none."], "caution": "The crystal's structure or ground state is in some doubt; see the notes after the results.", "structure": {"cell": {"a": 12.599, "b": 7.419, "c": 6.398, "beta": 110.66}, "sites": [["Li", "2a", 0, 0, 0], ["Li", "4h", 0, 0.264, 0.5], ["Fe", "4i", 0.3168, 0, 0.8697], ["Cl", "4i", 0.1208, 0, 0.7447], ["Cl", "4i", 0.3735, 0, 0.2478], ["Cl", "8j", 0.1213, 0.2496, 0.253]], "relaxed_in": "r²SCAN+U (U = 2.5 eV on Fe)", "starting_structure": "a calculated one from the Alexandria database"}, "values": {"mean_charges_e": {"Li": 0.92, "Fe": 1.51, "Cl": -0.72}, "mean_basin_volumes_Å3": {"Li": 3.7, "Fe": 12.2, "Cl": 30.5}}, "ground_state": {"method": "r²SCAN+U", "program": "our DFT code", "energy_above_hull_meV_per_atom": 58, "magnetic_order": "ferromagnetic", "kind_of_order_is_decided_in_this_method": false}, "notes_on_the_results": {"notes": ["The remaining notes are on the crystal's structure and ground state.", "The magnetic order is undecided, since the lowest states are too close to rank with confidence.", "The crystal comes out as a metal with its U, which suits insulators: a U favours moments, and an order of charges or orbitals that would open a gap can be missed."]}, "run_times": {"this_property": ["Our DFT code, r²SCAN+U single point with Bader charges (13 atoms, 384 k-points, spin-polarised): 80 s on 16 vCPUs (Intel Xeon)."]}}